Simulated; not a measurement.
{"property": "core-level binding energies and their shifts (XPS)", "surface": "bare monoclinic ZrO₂(001)", "species": "The face's own top atoms, with nothing added.", "structure_from": "r²SCAN+rVV10 in our DFT code relaxed it.", "series": ["Core levels of monoclinic ZrO₂(001), changing how the surface is ended"], "slab": "The slab was cut from the bulk crystal, with 4 trilayers, of which the lowest is held. Its back is bare and relaxed. Here its cell has 64 O and 32 Zr in all, on 1.07 nm². The clean face is metastable, as a rearranged form of a slab of 96 atoms lies about 0.3 eV lower in r²SCAN+rVV10.", "definition": "A binding energy is the energy that takes one electron out of that atom's core shell, with the other electrons relaxed and the nuclei held, as in the main line of an X-ray photoelectron spectrum (XPS). It counts from the clean face's vacuum level, with the substrate's own lines held where they are on the clean face, as spectra are aligned in practice. A measured spectrum counts from the sample's Fermi level, and so lies several eV lower, so it's the distances between the lines here, the substrate's included, that compare with one. A shift is this line less the other, so that a positive one is a higher binding energy. Its initial-state part is the change in the depth of the shell's Kohn–Sham level without a hole, and its final-state part is the rest, which is negative where the hole is better screened. Satellites, multiplets and vibrations are left out.", "method": "Plane-wave PAW DFT in VASP 6.6.1, in r²SCAN, HSE06 and PBEsol, all on that one structure, with a cutoff of 450 eV, real-space projectors, Gaussian smearing of 0.05 eV, the Γ point, and the Coulomb kernel cut off across the vacuum. The PAW files are O and Zr_sv. Each energy is the difference of two self-consistent total energies, with and without the hole (ΔSCF). The hole is spherical and has no spin, and the rest of the core is frozen. The runs have no spin. The electron leaves the slab. Our own classical correction turns the thin slab, with a hole in every cell, into a thick solid with one hole. It treats the hole as a charge in a layered dielectric (after Komsa and Pasquarello, Phys. Rev. Lett. 110, 095505, 2013), whose permittivity is the slab's own answer to a field in r²SCAN. With a hole the bands' fillings are held, with few or no empty bands, so VASP's warnings of too few bands and of their order are expected. The energy is minimised until a step gains under 3 meV, or for at most 16 steps (twice, if those still gain over 30), in PBEsol from the ground state's orbitals, and then in each other functional from the last one's. That aims at the state which grows out of the ground state, though where the hole pulls an empty level down, electrons can drift into it. Charges are Bader's, from critic2, and count the hole's own. They're only a rough guide to a shift, since a hole makes its atom's basin swell, and the border between two atoms of one element moves easily. A bond here is a distance within about 0.4 Å of the sum of two covalent radii.", "scale": "The calculation gives only differences, so each functional is made to match one measured line of each element, which no shift depends on: O 1s at 539.9 eV in H2O gas (as given by Ozaki et al., 2016); Zr 3d5/2 at 178.8 eV from the Fermi level in zirconium (as given by the X-Ray Data Booklet), with HSE06 made to match r²SCAN on ZrCl4 gas instead. ", "known_errors": "Our lab check was on OH, water and small molecules on oxides, half of them on TiO₂. r²SCAN missed 14 measured shifts between two lines of one element in one sample by 0.30 eV on average, or 11% of their mean size (HSE06 by 0.31 eV and PBEsol by 0.29 eV), and by 1.1 at most, and had the right sign in 14 of the 14 of 0.2 eV or more. It missed 4 distances between lines of unlike elements by 0.34 eV on average, or 0.16% (HSE06 by 0.26 eV and PBEsol by 0.53 eV), and by 0.5 at most. That met our own marks. It had no case like this one, with such a species on this sort of substrate, so these values' errors may be larger. A transition metal's own line in a compound is less sure: r²SCAN missed 6 measured shifts of Ti, Cr, Fe and Co between gases by 0.45 eV on average, or 18% (HSE06 by 0.30 eV). The scale of Zr is set in a metallic crystal, and carries over to other materials less well. On such scales r²SCAN's binding energies of gases were off from measurements by -0.1 to +0.1 eV for Sn, -1.2 to -0.3 eV for Ti, -1.1 to -0.3 eV for Cr, +0.3 to +0.4 eV for Fe and +0.2 to +0.9 eV for Co (at most 0.3%), and no other element was tested. A distance between such a line and another element's has that error too, and shifts between like compounds should be surer. On the molecules by which we chose the PAW files, r²SCAN's shifts differed on average from those of all-electron PySCF, whose whole core relaxes, by 0.03 eV for O (2%; 8 molecules; 0.05 eV in the final-state part alone) and 0.05 eV for Zr (2%; 4 molecules; 0.05 eV in the final-state part alone). In tests on a few insulators and semiconductors, a line moved by 0.03 eV on average and 0.16 at most with the holes twice as far apart, at the same coverage (21 holes, in PBEsol); by 0.03 eV on average and 0.10 at most with a thicker slab (9 holes, in PBEsol); by 0.01 eV on average and 0.08 at most with a finer k-mesh (15 holes, in PBEsol); by 0.03 eV on average and 0.13 at most with a cutoff of 600 eV and exact projectors (9 holes, in r²SCAN). Between our thin slabs of one compound, the distance of the substrate's own lines from each other varies by up to about 0.4 eV (0.7 in SrTiO₃). A line also depends on its structure: bonds 0.02 Å shorter moved one molecule's Hf 4f by 0.22 eV.", "substrate": {"about": "Its own lines are of a hole on one atom near the clean slab's middle, which is only 5 Å under its outermost atoms, moved by their initial-state shifts to the mean of that element's atoms there.", "binding_energy_eV": {"Zr 3d5/2": {"r²SCAN": 187.24, "HSE06": 187.28, "PBEsol": 186.89}, "O 1s": {"r²SCAN": 535.68, "HSE06": 535.68, "PBEsol": 535.82}}, "standard_deviation_of_those_atoms'_levels_in_r²SCAN_eV": {"Zr": 0.01, "O": 0.16}, "electronic_permittivity_in_the_slab's_middle_in_r²SCAN": 4.4}, "lines": [{"line": "O 1s", "atom": "O1", "which_is": "O bonded to 2 Zr", "atoms_like_it_with_itself": 8, "bond_lengths_ang": {"Zr": [1.99, 2.1]}, "height_over_the_clean_face's_outermost_heavy_atom_ang": -0.2, "binding_energy_eV": {"r²SCAN": 534.88, "HSE06": 534.85, "PBEsol": 535.03}, "shifts": [{"from": "the substrate's own line", "eV": {"r²SCAN": -0.79, "HSE06": -0.83, "PBEsol": -0.78}, "initial-state_part_in_r²SCAN_eV": -0.79, "final-state_part_in_r²SCAN_eV": 0.0}], "in_r²SCAN": {"bader_charge_without_and_with_the_hole_e": [-1.28, -0.78], "range_of_the_like_atoms'_initial-state_shifts_from_this_one_eV": [-0.01, 0.05], "correction_for_the_hole's_images_already_included_eV": 2.83}}, {"line": "Zr 3d5/2", "atom": "Zr2", "which_is": "Zr bonded to 5 O", "atoms_like_it_with_itself": 4, "bond_lengths_ang": {"O": [1.97, 1.99, 2.07, 2.1, 2.29]}, "height_over_the_clean_face's_outermost_heavy_atom_ang": -0.9, "binding_energy_eV": {"r²SCAN": 187.2, "HSE06": 187.25, "PBEsol": 186.89}, "shifts": [{"from": "the substrate's own line", "eV": {"r²SCAN": -0.03, "HSE06": -0.03, "PBEsol": -0.01}, "initial-state_part_in_r²SCAN_eV": -0.22, "final-state_part_in_r²SCAN_eV": 0.19}], "in_r²SCAN": {"bader_charge_without_and_with_the_hole_e": [2.58, 2.62], "correction_for_the_hole's_images_already_included_eV": 2.76}}, {"line": "Zr 3d5/2", "atom": "Zr3", "which_is": "Zr bonded to 6 O", "atoms_like_it_with_itself": 4, "bond_lengths_ang": {"O": [1.99, 2.02, 2.07, 2.12, 2.22, 2.54]}, "height_over_the_clean_face's_outermost_heavy_atom_ang": -1.1, "binding_energy_eV": {"r²SCAN": 187.1, "HSE06": 187.13, "PBEsol": 186.78}, "shifts": [{"from": "the substrate's own line", "eV": {"r²SCAN": -0.14, "HSE06": -0.15, "PBEsol": -0.12}, "initial-state_part_in_r²SCAN_eV": -0.33, "final-state_part_in_r²SCAN_eV": 0.19}], "in_r²SCAN": {"bader_charge_without_and_with_the_hole_e": [2.6, 2.65], "correction_for_the_hole's_images_already_included_eV": 2.76}}, {"line": "O 1s", "atom": "O4", "which_is": "O bonded to 3 Zr", "atoms_like_it_with_itself": 4, "bond_lengths_ang": {"Zr": [1.97, 2.02, 2.23]}, "height_over_the_clean_face's_outermost_heavy_atom_ang": -1.7, "binding_energy_eV": {"r²SCAN": 535.98, "HSE06": 535.98, "PBEsol": 536.11}, "shifts": [{"from": "the substrate's own line", "eV": {"r²SCAN": 0.3, "HSE06": 0.3, "PBEsol": 0.29}, "initial-state_part_in_r²SCAN_eV": 0.09, "final-state_part_in_r²SCAN_eV": 0.21}], "in_r²SCAN": {"bader_charge_without_and_with_the_hole_e": [-1.29, -0.8], "correction_for_the_hole's_images_already_included_eV": 2.71}}, {"line": "O 1s", "atom": "O5", "which_is": "O bonded to 4 Zr", "atoms_like_it_with_itself": 4, "bond_lengths_ang": {"Zr": [2.07, 2.12, 2.39, 2.47]}, "height_over_the_clean_face's_outermost_heavy_atom_ang": -2.0, "binding_energy_eV": {"r²SCAN": 535.97, "HSE06": 536.0, "PBEsol": 536.1}, "shifts": [{"from": "the substrate's own line", "eV": {"r²SCAN": 0.29, "HSE06": 0.32, "PBEsol": 0.28}, "initial-state_part_in_r²SCAN_eV": 0.19, "final-state_part_in_r²SCAN_eV": 0.1}], "in_r²SCAN": {"bader_charge_without_and_with_the_hole_e": [-1.36, -0.84], "correction_for_the_hole's_images_already_included_eV": 2.69}}, {"line": "O 1s", "atom": "O6", "which_is": "O bonded to 4 Zr", "atoms_like_it_with_itself": 4, "bond_lengths_ang": {"Zr": [2.06, 2.09, 2.29, 2.55]}, "height_over_the_clean_face's_outermost_heavy_atom_ang": -2.6, "binding_energy_eV": {"r²SCAN": 535.77, "HSE06": 535.79, "PBEsol": 535.91}, "shifts": [{"from": "the substrate's own line", "eV": {"r²SCAN": 0.09, "HSE06": 0.11, "PBEsol": 0.1}, "initial-state_part_in_r²SCAN_eV": 0.02, "final-state_part_in_r²SCAN_eV": 0.07}], "in_r²SCAN": {"bader_charge_without_and_with_the_hole_e": [-1.33, -0.83], "correction_for_the_hole's_images_already_included_eV": 2.65}}], "agreement_of_the_functionals": {"shifts_whose_sign_they_agree_on": 4, "shifts_whose_sign_they_disagree_on": 0, "other_shifts_within_0.1_eV_of_zero_in_one_or_more": 2, "their_mean_span": "0.03 eV, or 10% of the shifts' mean size"}, "structure": {"about": "In Å, with z along the outward normal. The atoms with lines are numbered, and the slab's nearest atoms follow.", "cell_ang": [[10.255, 0.0, 0.0], [0.0, 10.464, 0.0], [0.0, 0.0, 20.0]], "atoms": ["O1 0.00 0.00 0.00", "Zr2 -1.51 1.30 -0.65", "Zr3 -3.94 3.87 -0.84", "O4 -0.24 -2.66 -1.44", "O5 -2.38 -0.24 -1.75", "O6 -2.64 -2.93 -2.37", "O -0.24 2.57 -1.44", "Zr -1.52 -3.93 -0.65", "Zr 1.19 -1.36 -0.84", "O -5.13 5.23 0.00", "O -2.76 2.57 0.24", "O -5.37 2.57 -1.44", "Zr -1.17 -1.78 -3.26", "Zr -3.50 -4.41 -3.57", "O -2.38 4.99 -1.75", "Zr -3.94 -1.36 -0.84", "O -4.74 4.71 -2.73", "O -2.64 2.31 -2.37", "Zr -3.50 0.83 -3.57", "O 0.38 -0.52 -2.73", "O -4.74 -0.52 -2.73", "O -2.76 -2.67 0.24", "O -2.30 -2.84 -5.01", "O 0.09 -3.12 -4.10", "O -1.96 -0.27 -4.49", "O -5.37 -2.66 -1.44", "O 2.49 -2.93 -2.37", "O 0.00 -5.23 0.00", "O -5.04 -3.12 -4.10", "O 2.37 -2.67 0.24"]}, "run_times": ["the ground state of a slab in VASP, in PBEsol and then r²SCAN and then HSE06, with its answer to a field (96 atoms): 1,928 s on 16 vCPUs (AMD EPYC).", "a core hole of a slab in VASP, in PBEsol and then r²SCAN and then HSE06, 8 runs (96 atoms): 712 to 1,388 s each on 16 vCPUs (AMD EPYC, Intel Xeon)."]}